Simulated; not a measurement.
{"formula": "Gd3Ni5Al19", "space_group": "Cmcm", "property": "altermagnetism and spin splitting", "method": {"name": "r²SCAN", "program": "dft", "known_error": "Its classing of a given order agreed with a second analysis for all 137 antiferromagnets in our tests, so it is as sure as the calculated order and structure."}, "notes": ["These values belong to the calculated collinear order, which may well not be the real one, and another order would have others.", "The remaining notes are on the crystal's structure and ground state.", "r²SCAN can choose the wrong magnetic order in a metal."], "caution": "The crystal's structure or ground state is in some doubt; see the notes after the results.", "structure": {"cell": {"a": 4.062, "b": 15.912, "c": 26.913}, "sites": [["Gd", "4c", 0, 0.1113, 0.25], ["Gd", "8f", 0, 0.3333, 0.1351], ["Ni", "4c", 0, 0.4536, 0.25], ["Ni", "8f", 0, 0.1592, 0.542], ["Ni", "8f", 0, 0.4467, 0.5835], ["Al", "4c", 0, 0.3059, 0.25], ["Al", "8f", 0, 0.036, 0.6001], ["Al", "8f", 0, 0.0787, 0.7018], ["Al", "8f", 0, 0.0965, 0.0375], ["Al", "8f", 0, 0.1292, 0.135], ["Al", "8f", 0, 0.2659, 0.0283], ["Al", "8f", 0, 0.2779, 0.693], ["Al", "8f", 0, 0.292, 0.5879], ["Al", "8f", 0, 0.432, 0.0305], ["Al", "8f", 0, 0.4659, 0.6735]], "relaxed_in": "r²SCAN", "starting_structure": "a measured one from the Crystallography Open Database"}, "values": {"is_altermagnet": false, "largest_spin_moment_within_a_sphere_μB": 7.15}, "ground_state": {"method": "r²SCAN", "program": "dft", "energy_above_hull_meV_per_atom": 4, "magnetic_order": "antiferromagnetic", "kind_of_order_is_decided_in_this_method": false}, "notes_on_the_results": {"notes": ["In the calculated order, spins are parallel out to 4.06 Å, and opposed in all of the Gd1–Gd2 pairs at 4.69 Å and in none at 5.77 Å. An element's sites are numbered as they come in the structure. The real crystal's pattern can be another.", "It isn't an altermagnet, since a translation takes one spin's atoms to the other's, which makes the two spins' bands the same at every k-point. None of the orders that were searched is one.", "The remaining notes are on the crystal's structure and ground state.", "The magnetic order is undecided, since the lowest states are too close to rank with confidence."]}}